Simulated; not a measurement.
{"formula": "BiFeO3", "space_group": "R3m", "property": "magnetocrystalline anisotropy and orbital moments", "method": {"name": "r²SCAN with spin–orbit coupling, in the projected form, by second variation", "program": "dft", "known_error": "On insulators with first-row d³ or high-spin d⁵ ions in our tests, it missed the measured anisotropy by up to 0.35 meV per magnetic atom. On eight of those in the DFT code, second variation missed by up to 0.13 meV, which was half of that crystal's measured value, and gave the wrong sign for one with a tiny anisotropy. r²SCAN has no unique form for spins that can tilt. On 60 random magnets with small cells, in the DFT code but with older PAW data and coarser k-meshes, the spin–orbit part in its multicollinear form, which we trust less, differed from the projected form's by a median of 21%, and had the other sign for 6. In the projected form, second variation came within 10% of self-consistent runs for 56 of the 58 of those that had both."}, "notes": ["In the calculated order, spins are opposed in all of the Fe–Fe pairs at 4.02 Å and in none at 5.63 Å. The real crystal's pattern can be another.", "With so heavy an element, second variation can be a third off a self-consistent result.", "The anisotropy is for 0 K, and includes the dipolar energy. We haven't tested the orbital moments against measurements.", "The remaining notes are on the crystal's structure and ground state.", "A real form can lie above another if it is made at high pressure or temperature. DFT can also misrank two forms, as r²SCAN puts rutile above anatase, and hcp Co above bcc.", "In our tests on oxides, the gap in r²SCAN with a U missed measured ones by 0.5 eV on average, and was about as often too wide as too narrow.", "r²SCAN+U can choose the wrong magnetic order, or give one to a crystal that really has none."], "caution": "Some of these results are doubtful; see the notes after them.", "structure": {"cell": {"a": 5.626, "c": 7.113}, "sites": [["Bi", "3a", 0, 0, 0], ["Fe", "3a", 0, 0, 0.4245], ["O", "9b", 0.1575, 0.8425, 0.2181]], "relaxed_in": "r²SCAN+U (U = 2.5 eV on Fe)", "starting_structure": "a calculated one from the Materials Project"}, "values": {"anisotropy_constant_MJ_per_m3": 0.65, "anisotropy_energy_meV_per_magnetic_atom": 0.27, "easy_axis": "c", "direction_is_clear_of_the_known_error": false, "orbital_moments_μB": {"spins along c": {"Fe": 0.019}, "spins along a": {"Fe": 0.016}}}, "ground_state": {"method": "r²SCAN+U", "program": "dft", "energy_above_hull_meV_per_atom": 23, "magnetic_order": "antiferromagnetic"}, "notes_on_the_results": {"notes": ["Spin–orbit coupling is added to the collinear state by second variation. In r²SCAN the spin moments within atomic spheres are Fe ±3.75, O ±0.08 μB. This calculation leaves out the U, so its moments and gap differ from the ground state's. Without spin–orbit coupling, and on a rough k-mesh, the gap is about 1.8 eV.", "The easy axis comes out as c. Spins at right angles to it, along a, cost 0.266 meV per magnetic atom more, so K = 0.65 MJ/m³. In our tests on insulators semilocal functionals have missed by as much as this K, so which direction is easiest is in some doubt.", "In meV per magnetic atom, the energy along a less that along c is made of +0.277 from spin–orbit coupling in second variation and −0.012 from the dipolar fields between the atoms (without a sample's shape). Half the change in each element's spin–orbit energy is Bi +0.115, Fe +0.143, O +0.015. That splits what two elements cause together equally between them, and would add up to the first part if second order were exact.", "Orbital moments are means over a site's atoms, projected on orthogonalised (Löwdin) atomic orbitals, in second variation, and positive where parallel to the atom's spin.", "The dipolar part is summed over the spin density of the run without spin–orbit coupling. It leaves out each atom's field on itself, taking an atom to be all the points that lie nearest to it. With touching spheres as the atoms, it would be −0.009 meV per magnetic atom, in place of −0.012.", "In its projected form, r²SCAN sees the spin density only along the direction that is being tested, so a tilt of the spins away from that direction has no exchange field.", "The finest k-mesh has 512 points, with a smearing of 0.05 eV. The directions are compared by their free energies at that smearing. The PAW data and the cutoff, of 594 eV, are the defaults of the DFT code.", "The remaining notes are on the crystal's structure and ground state.", "Another structure of this formula, a measured one (COD 2102909) in space group R3c, lies 20 meV per atom below the crystal."]}, "run_times": {"this_property": ["r²SCAN single point (10 atoms, 4×4×4 k-mesh, spin-polarised): 27 s on 4 vCPUs (Intel Xeon).", "NumPy and SciPy, dipolar sum over the spin density: 12 s on 4 vCPUs (Intel Xeon).", "r²SCAN single point with force-theorem magnetic anisotropy, continued from the converged state (10 atoms, 4×4×4 k-mesh, 8×8×8 k-mesh for the non-self-consistent bands, spin-polarised): 3.8 min on 4 vCPUs (Intel Xeon).", "Together these used 18 vCPU-minutes."]}}